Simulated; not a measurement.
{"formula": "RbTlAsS3", "space_group": "C2/m", "property": "Bader charges", "method": {"name": "r²SCAN+rVV10, with Bader's analysis of the density", "program": "our DFT code", "known_error": "In our tests on over 100 crystals, our DFT code's and VASP's mean charges of an element differed by 0.01 e in the median, and by about 0.3 e at most, in perchlorates, where our DFT code's match a calculation with all the electrons."}, "notes": ["A Bader charge is not an oxidation state: in a salt it's usually smaller, and in an alloy it also counts how the atoms share the space.", "Our own script averages the atoms' charges, and gives any maximum of the density on a bond between two like atoms of a non-metal or metalloid to those atoms.", "The values leave out spin–orbit coupling.", "The remaining notes are on the crystal's structure and ground state.", "The gap in r²SCAN+rVV10 is typically 20 to 30% too narrow, by our tests."], "caution": "The crystal's structure or ground state is in some doubt; see the notes after the results.", "values": {"mean_charges_e": {"Rb": 0.82, "Tl": 0.58, "As": 0.95, "S": -0.78}, "mean_basin_volumes_Å3": {"Rb": 27.6, "Tl": 32.9, "As": 15.7, "S": 33.0}}, "structure": {"cell": {"a": 11.34, "b": 7.975, "c": 8.293, "beta": 109.26}, "sites": [["Rb", "4i", 0.1325, 0, 0.4056], ["Tl", "4g", 0, 0.2334, 0], ["As", "4i", 0.4523, 0, 0.34], ["S", "4i", 0.3878, 0, 0.7499], ["S", "8j", 0.155, 0.2749, 0.7314]], "relaxed_in": "r²SCAN+rVV10", "starting_structure": "a calculated one from the Alexandria database"}, "ground_state": {"method": "r²SCAN+rVV10", "program": "our DFT code", "energy_above_hull_meV_per_atom": 62, "magnetic_order": "none"}, "notes_on_the_results": {"notes": ["The remaining notes are on the crystal's structure and ground state.", "The crystal's relaxation moved far from the starting structure."]}, "run_times": {"this_property": ["Our DFT code, r²SCAN+rVV10 single point with Bader charges (12 atoms, 147 k-points): 7 s on 16 vCPUs (AMD EPYC)."]}}